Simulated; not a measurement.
{"film": "Mo5Si3", "face": "Mo₅Si₃(110)", "precursor": "MoO2Cl2", "co_reactants": ["Si3H8"], "about": "A calculated cycle of thermal atomic layer deposition (ALD), in growth on one face of the film itself, so it says nothing of nucleation on another material. Its values are calculated, and use a measurement only where they say so. The precursor and the process may never have been tried, and volatility wasn't calculated. * marks an adsorbed species, (g) a gas and (s) a solid. Formulas show which atoms are joined, and no multiple bonds.", "caveat": "In rev-vdW-DF2's tests of this slab with Cl, CO and an adatom, a finer k-mesh than the energies' moved an energy of adsorption by up to 0.01 eV (0.7%), a wider cell (where the site was the same) by 0.010 eV (0.5%), and more held layers by 0.11 eV (5.8%), where the percentages are of those energies' mean size.", "series": ["Thermal ALD on Mo₅Si₃(110) with Si3H8, in which the metal's precursor changes", "Thermal ALD on Mo₅Si₃(110) from MoO2Cl2, in which the co-reactant changes", "Thermal ALD from MoO2Cl2 and Si3H8, in which the film or its face changes"], "conditions": "MoO2Cl2 at 10 Pa for 2 s, then Si3H8 at 100 Pa for 10 s, each followed by 5 s in vacuum.", "method": {"slab": "The slab was cut from the crystal at rev-vdW-DF2's lattice (a = 9.661, c = 4.905 Å), and is 6.8 Å thick, with its lowest 39% of atoms held and Si outermost. In rev-vdW-DF2 it had the lowest surface energy of 18 endings of 3 low-index faces that aren't polar, each in its smallest cell, at chemical potentials midway between those of the film's equilibria with its two neighbouring solids.", "dft": "Plane-wave PAW DFT in our DFT code. Each adsorbed fragment and each step was calculated alone on a slab about 11 to 14 Å wide. Learned potentials proposed poses and paths, and rev-vdW-DF2 gave the structures and the adsorbates' harmonic vibrations. r²SCAN+rVV10, optB88-vdW and RPBE are single points on those. optB88-vdW is close kin to rev-vdW-DF2, so their agreement shows little. RPBE has no dispersion, and can leave a molecule unbound on those structures, which acts as a false barrier to its landing, so its kinetics means little for bulky precursors.", "network": "The steps were listed by rule: the loss of each ligand, the scissions of small fragments, chosen transfers of H and of ligands, and the ways to volatile products. A step outside that list may be faster. A metal complex or silane that any of our cycles doses is taken only in the pose in which it lands, even where a step makes it on the face. Some have a form that is lower by 0.2 to about 2 eV, so such a step can be far too slow.", "rates": "Harmonic transition-state theory, on the adsorbates' own modes less a saddle's lowest, with those under 50 cm⁻¹ raised to that, and ideal gases with their full entropy. There's no tunnelling, and equivalent paths count once. Diffusion and a molecule's landing in its adsorbed state are assumed to have no barrier. An atom joins or leaves a solid, with no barrier, as a bare adatom. On a flat face a lone one usually lies well above the solid, so the last ligand may leave more easily at a real step or island. A metal atom can also do so with one of the face's O, as at a kink, and in a further run with one halogen. Either can give etching, which may or may not be real. Where DFT's layers of a compound film's own elements, or of Al or Zn, gather into islands, atoms also pass straight between those and the solids, which can speed etching as well as growth, though a step's values are a lone adatom's. Other atoms first have to leave theirs.", "simulation": "Our own mean-field rate equations, with 15 sites a nm² and nothing fitted to measurements, ran from the clean face for up to 100 cycles. Residues can go on building up for thousands, so even a growth that isn't marked as still changing may later fall, or stop. By-products never return, one with a metal, Si or B but no C or H leaves no faster than its vapour pressure in that functional allows (where it isn't also a reactant, and the calculated solids and 100 Pa of O2 can make it up; RPBE's is often many powers of ten above the others', and can give false etching), and the face keeps its structure. In a cycle, residues stay on top and block the face, and a solid that their chemical potentials favour is only noted. The precursor was also run by itself, on the steps that all its cycles on this face share, and once more with its metal's carbides, nitrides, oxides and phosphides free to grow and one atomic layer of the film within reach. Any carbon of its own can also become graphite, with no barrier, in a third such run, and in no other. In those three its own O, and its N except on a nitride, are crowded as its other fragments are. No other solid has a surface of its own, so the model can miss the growth of an oxide that ends a real window. The cycles ended sooner only where they repeated exactly, or were very slow to integrate. Any others are marked as still changing if their deposit varied by over 5% plus 0.005 atoms a nm² in the last 30, unless they swing. A swing's mean can depend on the time steps. The metal and each calculated compound of the film's two elements can grow, with no barrier to nucleation or to mixing, though a bare metal atom reaches a compound only through its pure solid, and one atomic layer of the earlier film can react in each cycle, or in the whole of a reactant's run by itself. Many windows rest on that depth. Si or B that nothing takes up stays adsorbed, so its dose limits itself by assumption. Bare foreign adatoms that are under 1e-20 a site name no solid, unless the face also holds islands of them, or bare carbon chains.", "crowding": "A fragment's binding weakens as in DFT's layers of it, or of one with the same two or more atoms other than H, and steeply beyond the densest, which a small cell can make too sharp for a large ligand. Any other, and NH3, is raised by the layer's spreading pressure times its van der Waals footprint, and if it's volatile by at most its binding. Any attraction in DFT's layers is left out, unless single atoms gather into islands. A gas with a calculated vapour pressure counts as volatile above 1e-4 Pa, a sharp switch that can itself start or stop the growth. Only this cycle's own layers lend their curves, so another cycle on this face may crowd the same fragment differently. A molecule that may lie on top of the layer takes almost no room, so one that evaporates slowly can pile up past a layer. A metal complex's saddle is raised as its reactants are, and any other by the mean of its two sides. There are no hydrogen bonds between unlike species, so NH3 and H2O are hindered too much. In 5678 of our rev-vdW-DF2 calculations of a fragment or a saddle in a layer of another, made after this rule was chosen, the mean rise was 0.52 eV, and 0.80 eV by this rule, whose mean error was 0.50 eV (77% of the rises' mean size). 40% of those layers were of O, CO, Cl or F, and 75% on pure metals. A full layer can jam, since a step's products need their whole size in it, which can give a false lack of growth. Growth can be very sensitive to those sizes: making one residue 7% smaller cut one cycle's a hundredfold, and giving fragments that differ only in H their own sizes, in place of one, moved some onsets by over 200 K, in several functionals alike. The model also assumes that H crowds only H, that bare metal atoms crowd only each other, that a co-reactant's own O, N, halogen, Si, B, Al or Zn species crowd only each other (but for O beside a halide or oxide precursor), and that all the rest crowd each other. In DFT's layers those groups do crowd each other. The assumption stands in for a real layer's defects and for reactions on top of it, so the groups' amounts can add up to more than a real face holds. One further run has a single group."}, "checks_against_measurements": ["This model missed our pass mark against published processes (70% of each outcome right, and temperatures within 50 K, better than guessing their median and 75% in order). So did an earlier version, whose cases guided its changes. It ran at its own doses, on flat faces, and is fitted to no case, but wasn't built blind to any. Growth counted, self-limited or not, at any temperature that the paper tried, unless one foreign solid stayed favoured. The figures are rev-vdW-DF2's. Its new cases are too few for a pass. Of 6 processes that grew the metal, it grew it in 3, but all of those are just old cases with one more dose. In 6 that grew an oxide or a nitride, it grew no metal, but nothing else either. For 7 precursors, its temperatures of decomposition were a mean 219 K from the published ones (42% of the absolute temperature; +162 K with its sign), or 120 K (23%; +40 K) if their carbon can become graphite, against 85 K for guessing their median. Many of the published ones are only upper bounds, and one is disputed. On the old cases, which are no test of the changes, it grew the metal in 19 of the 24 that did (RPBE in 4, and rev-vdW-DF2 in 2 if every adsorbate crowds every other), and wrongly in 3 of the 11 that didn't. It was off by 78 K (16%; +58 K) in 18 lowest reported temperatures of growth, against 47 K for guessing, and by 267 K (50%; +255 K) in 8 of decomposition, or 126 K (24%; +37 K) with graphite, against 86 K. Temperatures outside 50 to 650 °C count as those ends, and without graphite 9 of the 15 precursors didn't decompose below 650 °C. Most of the processes that grew the metal burn the ligands of Ru, Rh or Ir, and none confirms the model's growth from a chloride, or of a silicide or an aluminide.", "The model also missed our pass mark on published processes for Co, Cu, Ni, Pt, W and four nitrides, with no silicide or aluminide among them. They were listed beforehand, but the model was then changed after runs on closely related cycles, and a few weren't calculated. In rev-vdW-DF2 it grew the metal in 13 of 15 that did (7 if every adsorbate crowds every other, and 4 in RPBE), though two of those were only a Cu precursor's own decomposition. The count stayed at 13 until more of nitrogen's steps were added, which made it 14, but that came after these results had been seen, so the gain is no test. It grew the metal in just 2 of 12 more that had been set aside as poorer tests. It grew a conducting nitride in 2 of 10 that did, and only from 450 °C. Of 28 that gave an oxide, another nitride or nothing, it wrongly grew the conductor in 11 (4 with that crowding), and nothing in 14. With O₂ or O₃ as the only co-reactant, all 12 processes of Co, Cu, Ni and W really gave oxides, but it gave the metal in 7. It was off by a mean 122 K (23% of the absolute temperature; +89 K with its sign) in 11 lowest reported temperatures of growth, most of all on the nitrides, against 79 K for guessing their median. In 11 temperatures of decomposition, many only bounds and none on Cu or Ni, it was off by 264 K (51%; +264 K), or 135 K (26%; +84 K) with graphite, against 66 K. Those figures count as 650 °C the 2 that didn't grow below that, and the 7 that didn't decompose (1 with graphite).", "Against the tabulated enthalpies of 26 whole reactions of 12 precursors (halides, carbonyls and RuO₄), for each molecule of precursor, the mean absolute error was 1.57 eV (47% of the mean size) in rev-vdW-DF2, 1.59 (47%) in r²SCAN+rVV10, 1.94 (57%) in optB88-vdW and 1.76 (52%) in RPBE. Every one was too far uphill in every method, so the methods' spread doesn't show this error. VASP repeated three of them in all but RPBE, and was a further 0.05 to 0.36 eV uphill (2% to 13% of the error). In rev-vdW-DF2, 93 differences between them of over 0.3 eV (5.1 on average) were 15% off, and 95% had the right sign. So rev-vdW-DF2 missed our pass mark (0.5 eV and 15%). For 3 that burn two precursors' ligands, the mean absolute error was 5.53 eV (8.9% of the mean size) in rev-vdW-DF2, 4.46 (7.1%) in r²SCAN+rVV10, 5.67 (9.1%) in optB88-vdW and 4.88 (7.8%) in RPBE. So rev-vdW-DF2 missed our pass mark (the same).", "Against 15 barriers of small molecules on Ru, Rh, Ir and NiAl, derived from measurements (three are those of functionals that match molecular beams, one of them RPBE), the mean absolute error was 0.41 eV (46% of the mean size) in rev-vdW-DF2, 0.50 (55%) in r²SCAN+rVV10, 0.35 (39%) in optB88-vdW and 0.16 (18%) in RPBE. On average rev-vdW-DF2 put the 7 from the gas 0.56 eV (77%) too low, the 5 splittings on the surface 0.29 eV (31%) too low and the 3 recombinations 0.28 eV (22%) too high. In rev-vdW-DF2, 29 differences between them of over 0.2 eV (0.87 on average) were 58% off, and 86% had the right sign. So rev-vdW-DF2 missed our pass mark (0.2 eV and 25%, with differences under 50% off and 85% right in sign). RPBE met it. Trends between faces are barely tested. No measured case had a halogen, a precursor or a large ligand, or was on Mo or a silicide.", "Against 9 binding energies of H, O and small molecules on Ru, Rh and Ir, derived from measurements, the mean absolute error was 0.33 eV (29% of the mean size) in rev-vdW-DF2, 0.49 (43%) in r²SCAN+rVV10, 0.33 (29%) in optB88-vdW and 0.29 (25%) in RPBE. In rev-vdW-DF2, all of them were too strong. RPBE's error is mostly that of NH₃ and two alkanes, which it binds too weakly or not at all. In rev-vdW-DF2, 7 differences between them of over 0.2 eV (0.61 on average) were 25% off, and 100% had the right sign. So rev-vdW-DF2 missed our pass mark (0.2 eV and 25%, with differences under 50% off and 85% right in sign). Trends between faces are barely tested. No measured case had a halogen, a precursor or a large ligand, or was on Mo or a compound."], "this_network": {"fragments": 52, "steps": {"with a saddle": 69, "with no saddle on their lowest proposed path": 3, "with an estimated top": 8, "dropped, since a fragment of theirs falls apart by itself": 1}, "layers": 9}, "how_steps_are_given": "Each functional's list is the reaction energy and the barrier (electronic, in eV), and log10 of the rate constant per second at 200, 300 and 400 °C. All are for the bare face, and count from reactants that lie apart, so crowding changes them. A rate is the constant times each reactant's coverage, and a landing's is for one site at its dose's pressure. The bonds and the prefactor are rev-vdW-DF2's, and the prefactor goes with the electronic barrier at 300 °C. The lists of fastest steps rank only scissions, chosen transfers and desorption, and not additions or most other reverse steps, which may be faster.", "cycle": {"simulation": "rev-vdW-DF2's at 575 °C", "outcome": "self-limited growth, off the film's composition, with solid SiO2 favoured", "its last cycle's balance for each Mo atom, to two figures, without traces but with side reactions, which an endless supply of gas can make huge": "1.6 MoO2Cl2(g) + 1.9 Si3H8(g) → MoSi2(s) + 0.055 MoOCl3(g) + 0.51 MoOCl2(g) + 0.97 SiCl2(g) + 2.6 SiO(g) + 7.4 H2(g)", "route": "One closed route along that cycle's net flows, for one unit of MoSi2. Others run beside it, so its net reaction needn't be the balance.", "net": {"reaction": "MoO2Cl2(g) + 5/3 Si3H8(g) → MoSi2(s) + SiCl2(g) + 2 SiO(g) + 20/3 H2(g)", "electronic energy, and free energy at 200, 300 and 400 °C with each gas at 1 bar, in eV": {"rev-vdW-DF2": [0.85, -3.24, -4.01, -4.78], "r²SCAN+rVV10": [1.76, -2.33, -3.09, -3.87], "optB88-vdW": [1.34, -2.74, -3.51, -4.28], "RPBE": [1.64, -2.45, -3.21, -3.99]}, "agreement": "The functionals agree on the sign at 300 °C, where they differ by up to 0.92 eV, or 27% of its mean size.", "by_other_methods": {"about": "Enthalpy at 298 K, partly from measurement. The gases and the solid's free atoms are in each method, in Gaussians, with rev-vdW-DF2's vibrations. The atoms condense by their elements' measured enthalpies of sublimation (CRC Handbook, 2000), and a compound forms from its elements in rev-vdW-DF2. It has no spin–orbit coupling, whose lowering of a heavy atom would put deposition further downhill. No rate or simulation uses it. Against the tabulated enthalpies of 12 reductions of gaseous halides and oxides by H₂, the mean absolute error was 0.46 eV (20% of the mean size) in ωB97M-V, 0.55 (23%) in ωB97M(2) and 0.35 (15%) in CCSD(T). So ωB97M-V missed our pass mark (0.5 eV and 15%). On the 26 reactions by which the slabs' methods were checked, the mean absolute error was 0.72 eV (21% of the mean size) in ωB97M-V, 0.85 (25%) in ωB97M(2) and 0.32 (9.4%) in CCSD(T). On the 3 that burn ligands, the mean absolute error was 1.68 eV (2.7% of the mean size) in ωB97M-V, 1.68 (2.7%) in ωB97M(2) and 0.32 (2.1%) in CCSD(T) (on the 1 that gave a value). No scored case had Rh or Ir.", "enthalpy_at_25_°C_eV": {"CCSD(T)": -0.61, "ωB97M-V": -1.05, "ωB97M(2)": -0.14}}}, "doses": [{"dose": "MoO2Cl2", "sum": "MoO2Cl2(g) + 3 Si* → MoSi2(s) + SiCl2(g) + 2 O*", "steps": [{"step": "MoO2Cl2(g) → MoO2Cl2*", "rev-vdW-DF2": [-2.66, 0.0, 3.8, 3.7, 3.7], "r²SCAN+rVV10": [-3.02, 0.0, 3.8, 3.7, 3.7], "optB88-vdW": [-2.56, 0.0, 3.8, 3.7, 3.7], "RPBE": [-0.7, 0.0, 3.8, 3.3, 2.5]}, {"step": "MoO2Cl2* → MoO2Cl* + Cl*, with no saddle by assumption", "note": "Many starts of MoO2Cl2* fell apart as they relaxed on the learned potential PET-MAD, so the simulation lets it split and rejoin with no saddle, beside any path that has one. DFT didn't test that.", "reaction_energy_eV": {"rev-vdW-DF2": -0.79, "r²SCAN+rVV10": -0.76, "optB88-vdW": -0.82, "RPBE": -0.85}}, {"step": "MoO2Cl* → MoOCl* + O*", "rev-vdW-DF2": [-0.35, 0.42, 9.6, 10.4, 10.9], "r²SCAN+rVV10": [-0.39, 0.48, 8.9, 9.8, 10.4], "optB88-vdW": [-0.36, 0.37, 10.1, 10.8, 11.2], "RPBE": [-0.32, 0.12, 12.7, 12.9, 13.1], "bonds_at_the_saddle": "Mo–O 2.73 Å", "log10_prefactor": 14.0}, {"step": "MoOCl* → MoO* + Cl*", "note": "Its lowest proposed path only rose, with no saddle, so the barrier is a lower bound for that path.", "rev-vdW-DF2": [0.12, 0.19, 10.5, 10.9, 11.1], "r²SCAN+rVV10": [0.19, 0.21, 10.4, 10.7, 11.0], "optB88-vdW": [0.1, 0.17, 10.7, 11.0, 11.3], "RPBE": [-0.26, 0.14, 11.1, 11.3, 11.5], "log10_prefactor": 12.6}, {"step": "MoO* → Mo(s) + O*, as at a kink, with no saddle by assumption", "reaction_energy_eV": {"rev-vdW-DF2": -1.42, "r²SCAN+rVV10": -1.5, "optB88-vdW": -1.4, "RPBE": -0.92}}, {"step": "1/2 Mo(s) + Si* → 1/2 MoSi2(s)", "times": "2", "reaction_energy_eV": {"rev-vdW-DF2": -0.9, "r²SCAN+rVV10": -0.98, "optB88-vdW": -0.83, "RPBE": -0.88}}, {"step": "Cl* + Si* → SiCl*", "rev-vdW-DF2": [0.14, 1.08, 1.7, 3.7, 5.1], "r²SCAN+rVV10": [0.13, 1.22, 0.1, 2.4, 4.0], "optB88-vdW": [0.09, 1.03, 2.2, 4.1, 5.4], "RPBE": [-0.01, 0.91, 3.4, 5.1, 6.3], "bonds_at_the_saddle": "Si–Cl 2.17 Å", "log10_prefactor": 13.1}, {"step": "SiCl* + Cl* → SiCl2*", "rev-vdW-DF2": [0.33, 1.11, 1.0, 3.1, 4.5], "r²SCAN+rVV10": [0.36, 1.24, -0.3, 1.9, 3.6], "optB88-vdW": [0.3, 1.1, 1.1, 3.2, 4.6], "RPBE": [0.22, 1.1, 1.1, 3.1, 4.6], "bonds_at_the_saddle": "Si–Cl 3.04 Å", "log10_prefactor": 12.8}, {"step": "SiCl2* → SiCl2(g)", "rev-vdW-DF2": [2.56, 2.56, -9.5, -5.0, -1.8], "r²SCAN+rVV10": [2.89, 2.89, -12.9, -7.8, -4.2], "optB88-vdW": [2.55, 2.55, -9.4, -4.9, -1.7], "RPBE": [1.82, 1.82, -1.6, 1.6, 3.8], "log10_prefactor": 17.6}]}, {"dose": "Si3H8", "sum": "5/3 Si3H8(g) + 2 O* → 2 SiO(g) + 20/3 H2(g) + 3 Si*", "steps": [{"step": "Si3H8(g) → SiH2SiH2SiH2* + 2 H*", "times": "5/3", "note": "No minimum was found for Si3H8*, whose pieces stand for it.", "rev-vdW-DF2": [-3.7, 0.0, 4.9, 4.9, 4.8], "r²SCAN+rVV10": [-3.93, 0.0, 4.9, 4.9, 4.8], "optB88-vdW": [-3.52, 0.0, 4.9, 4.9, 4.8], "RPBE": [-2.33, 0.0, 4.9, 4.9, 4.8]}, {"step": "SiH2SiH2SiH2* → SiH2SiH2* + SiH2*", "times": "5/3", "rev-vdW-DF2": [0.22, 0.85, 3.9, 5.5, 6.5], "r²SCAN+rVV10": [0.21, 0.76, 4.9, 6.2, 7.2], "optB88-vdW": [0.24, 1.05, 1.7, 3.7, 5.0], "RPBE": [0.21, 0.92, 3.2, 4.9, 6.0], "bonds_at_the_saddle": "Si–Si 2.85 Å", "log10_prefactor": 12.9}, {"step": "SiH2SiH2* → 2 SiH2*", "times": "5/3", "rev-vdW-DF2": [-0.08, 0.25, 10.2, 10.6, 10.9], "r²SCAN+rVV10": [-0.02, 0.22, 10.5, 10.8, 11.1], "optB88-vdW": [-0.13, 0.37, 8.9, 9.5, 9.9], "RPBE": [-0.04, 0.36, 9.0, 9.6, 10.0], "bonds_at_the_saddle": "Si–Si 2.94 Å", "log10_prefactor": 12.8}, {"step": "SiH2* → SiH* + H*", "times": "5", "rev-vdW-DF2": [-0.3, 0.32, 9.5, 10.0, 10.4], "r²SCAN+rVV10": [-0.38, 0.19, 10.9, 11.2, 11.4], "optB88-vdW": [-0.24, 0.39, 8.8, 9.4, 9.9], "RPBE": [-0.25, 0.24, 10.3, 10.7, 10.9], "bonds_at_the_saddle": "Si–H 1.88 Å", "log10_prefactor": 12.8}, {"step": "SiH* → Si* + H*", "times": "5", "rev-vdW-DF2": [0.0, 0.35, 9.8, 10.4, 10.8], "r²SCAN+rVV10": [0.0, 0.4, 9.2, 9.9, 10.4], "optB88-vdW": [0.08, 0.36, 9.7, 10.3, 10.7], "RPBE": [-0.04, 0.26, 10.7, 11.2, 11.5], "bonds_at_the_saddle": "Si–H 2.01 Å", "log10_prefactor": 13.5}, {"step": "Si* + O* → SiO*", "times": "2", "rev-vdW-DF2": [0.19, 0.59, 6.7, 7.8, 8.6], "r²SCAN+rVV10": [0.29, 0.74, 5.2, 6.5, 7.5], "optB88-vdW": [0.12, 0.58, 6.9, 8.0, 8.7], "RPBE": [0.26, 0.59, 6.8, 7.8, 8.6], "bonds_at_the_saddle": "O–Si 2.30 Å", "log10_prefactor": 13.0}, {"step": "SiO* → SiO(g)", "times": "2", "rev-vdW-DF2": [2.32, 2.32, -7.3, -3.2, -0.3], "r²SCAN+rVV10": [2.62, 2.62, -10.6, -5.8, -2.6], "optB88-vdW": [2.24, 2.24, -6.5, -2.5, 0.3], "RPBE": [1.66, 1.66, -0.3, 2.6, 4.7], "log10_prefactor": 17.2}, {"step": "2 H* → H2*", "times": "20/3", "note": "Its top is the highest of several saddles.", "rev-vdW-DF2": [1.01, 1.18, 2.1, 4.3, 6.0], "r²SCAN+rVV10": [1.17, 1.29, 0.9, 3.4, 5.2], "optB88-vdW": [0.96, 1.14, 2.5, 4.7, 6.3], "RPBE": [0.86, 1.11, 2.8, 5.0, 6.5], "bonds_at_the_saddle": "H–H 0.76 Å", "log10_prefactor": 14.8}, {"step": "H2* → H2(g)", "times": "20/3", "rev-vdW-DF2": [0.06, 0.06, 11.4, 11.4, 11.3], "r²SCAN+rVV10": [0.05, 0.05, 11.5, 11.4, 11.4], "optB88-vdW": [0.07, 0.07, 11.3, 11.2, 11.2], "RPBE": [-0.01, 0.0, 12.2, 12.0, 11.8], "log10_prefactor": 11.9}]}]}, "competing_reactions": {"fastest_steps_of_each_reactant_and_ligand": {"MoO2Cl2*": [{"step": "MoO2Cl2* → MoO2Cl* + Cl*, with no saddle by assumption", "values": "as above"}, {"step": "MoO2Cl2* → MoOCl2* + O*", "rev-vdW-DF2": [-1.0, 0.25, 10.5, 10.9, 11.2], "r²SCAN+rVV10": [-1.06, 0.26, 10.3, 10.8, 11.1], "optB88-vdW": [-1.01, 0.18, 11.1, 11.5, 11.7], "RPBE": [-1.0, 0.02, 12.9, 12.9, 12.9], "bonds_at_the_saddle": "Mo–O 2.71 Å", "log10_prefactor": 13.1}, {"step": "MoO2Cl2* + Si* → MoO2Cl* + SiCl*", "rev-vdW-DF2": [-0.64, 0.53, 8.5, 9.5, 10.1], "r²SCAN+rVV10": [-0.62, 0.66, 7.0, 8.3, 9.1], "optB88-vdW": [-0.73, 0.4, 9.9, 10.6, 11.1], "RPBE": [-0.87, 0.12, 12.8, 13.1, 13.1], "bonds_at_the_saddle": "Mo–Cl 4.17 Å, Cl–Si 2.16 Å", "log10_prefactor": 14.1}, {"step": "MoO2Cl2* → MoO2Cl2(g)", "rev-vdW-DF2": [2.66, 2.66, -8.5, -3.7, -0.4], "r²SCAN+rVV10": [3.02, 3.02, -12.3, -6.9, -3.1], "optB88-vdW": [2.56, 2.56, -7.5, -2.9, 0.3], "RPBE": [0.7, 0.7, 12.4, 13.1, 13.1], "log10_prefactor": 19.7}]}, "the_precursor_alone": {"about": "One dose and purge of the precursor on the clean face at 400 °C, in rev-vdW-DF2's simulation.", "gases_given_off_less_taken_up_per_nm2": {"MoO2Cl2(g)": -15, "MoOCl3(g)": 9.7, "MoCl4(g)": 0.076, "SiCl2(g)": 0.02, "MoOCl2(g)": 0.018}, "left_on_each_nm2": {"O*": 20, "SiCl2*": 0.14}, "one_of_its_routes": "1/12 Mo5Si3(s) + MoO2Cl2(g) → 1/4 Mo3Si(s) + 2/3 MoOCl3(g) + 4/3 O*", "steps": [{"step": "MoO2Cl2(g) → MoO2Cl2*", "values": "as above"}, {"step": "MoO2Cl2* → MoOCl2* + O*", "times": "2/3", "values": "as above"}, {"step": "MoO2Cl2* → MoO2Cl* + Cl*, with no saddle by assumption", "times": "1/3", "values": "as above"}, {"step": "MoO2Cl* → MoOCl* + O*", "times": "1/3", "values": "as above"}, {"step": "MoOCl* → MoO* + Cl*", "times": "1/3", "values": "as above"}, {"step": "MoOCl2* + Cl* → MoOCl3*", "times": "2/3", "rev-vdW-DF2": [0.74, 0.92, 3.3, 5.0, 6.2], "r²SCAN+rVV10": [0.8, 0.99, 2.6, 4.4, 5.7], "optB88-vdW": [0.72, 0.89, 3.7, 5.3, 6.5], "RPBE": [0.57, 0.72, 5.5, 6.8, 7.7], "bonds_at_the_saddle": "Mo–Cl 3.33 Å", "log10_prefactor": 13.1}, {"step": "MoOCl3* → MoOCl3(g)", "times": "2/3", "rev-vdW-DF2": [3.43, 3.43, -16.0, -9.8, -5.5], "r²SCAN+rVV10": [3.58, 3.58, -17.6, -11.2, -6.6], "optB88-vdW": [3.34, 3.34, -15.0, -9.0, -4.8], "RPBE": [1.63, 1.63, 3.2, 6.0, 8.0], "log10_prefactor": 20.3}, {"step": "MoO* → Mo(s) + O*, as at a kink, with no saddle by assumption", "times": "1/3", "values": "as above"}, {"step": "3/4 Mo5Si3(s) → 5/4 Mo3Si(s) + Si*", "times": "1/5", "reaction_energy_eV": {"rev-vdW-DF2": 0.93, "r²SCAN+rVV10": 1.01, "optB88-vdW": 0.9, "RPBE": 0.94}}, {"step": "5/3 Mo(s) + Si* → 1/3 Mo5Si3(s)", "times": "1/5", "reaction_energy_eV": {"rev-vdW-DF2": -1.21, "r²SCAN+rVV10": -1.34, "optB88-vdW": -1.14, "RPBE": -1.21}}]}, "by_thermodynamics": {"about": "Each reactant's most favourable overall reaction by itself or with the film, whatever its rate, among the calculated solids and this network's gases, by rev-vdW-DF2's free energy at 300 °C.", "MoO2Cl2": {"reaction": "11/8 Mo5Si3(s) + MoO2Cl2(g) → 21/8 Mo3Si(s) + SiO2(s) + 1/2 SiCl4(g)", "electronic energy, and free energy at 200, 300 and 400 °C with each gas at 1 bar, in eV": {"rev-vdW-DF2": [-3.89, -3.12, -2.97, -2.83], "r²SCAN+rVV10": [-4.5, -3.73, -3.59, -3.44], "optB88-vdW": [-4.11, -3.34, -3.2, -3.05], "RPBE": [-2.76, -2.0, -1.85, -1.71]}, "agreement": "The functionals agree on the sign at 300 °C, where they differ by up to 1.74 eV, or 60% of its mean size."}, "Si3H8": {"reaction": "3/7 Mo5Si3(s) + Si3H8(g) → 15/7 MoSi2(s) + 4 H2(g)", "electronic energy, and free energy at 200, 300 and 400 °C with each gas at 1 bar, in eV": {"rev-vdW-DF2": [-2.48, -3.83, -4.08, -4.33], "r²SCAN+rVV10": [-2.49, -3.85, -4.09, -4.35], "optB88-vdW": [-1.86, -3.22, -3.46, -3.72], "RPBE": [-1.88, -3.23, -3.48, -3.73]}, "agreement": "The functionals agree on the sign at 300 °C, where they differ by up to 0.63 eV, or 17% of its mean size."}}, "decomposition_in_the_gas": {"method": "Single points in Gaussian bases in our DFT code, on PBE0-D3(BJ) structures, for the single steps that a search with the learned potential OrbMol-v2 found likeliest. Saddles have transition-state theory's rates, and bonds that break without one a ceiling, from rejoining at every collision. The rates are for 10 Pa of the vapour in 100 Pa of N2, and are forward ones alone, so less is lost where the products rejoin. Surfaces, chains and routes of several steps aren't counted, and can be far faster. Against 5 measured rates of silanes' and aluminium alkyls' eliminations at high pressure, the rates were off by a mean factor of 18.1 in ωB97M-V, 19.8 in PBE0-D3(BJ) and 86.0 in r²SCAN-D4. As free-energy barriers, in ωB97M-V, 8 differences between them of over 0.2 eV (0.68 on average) were 29% off, and 100% had the right sign. So ωB97M-V missed our pass mark (tenfold, with differences under 50% off and 85% right in sign). No transition metal's rate was checked, nor the slowing at low pressure. These rates aren't in the simulation.", "MoO2Cl2": {"fastest_at_400_°C": "MoO2Cl2 → MoO2Cl + Cl", "log10 of a ceiling on the calculated channels' forward rate per second at 200, 300 and 400 °C": {"ωB97M-V": [-27.8, -20.4, -15.4], "PBE0-D3(BJ)": [-28.8, -21.3, -16.1], "r²SCAN-D4": [-30.6, -22.7, -17.2], "ωB97M(2)": [-29.0, -21.4, -16.2], "CCSD(T)": [-27.8, -20.5, -15.4]}}, "Si3H8": {"fastest_at_400_°C": "Si3H8 → SiH3SiH + SiH4", "log10 of a ceiling on the calculated channels' forward rate per second at 200, 300 and 400 °C": {"ωB97M-V": [-6.4, -2.3, 0.6], "PBE0-D3(BJ)": [-8.8, -4.2, -1.2], "r²SCAN-D4": [-8.9, -4.2, -1.1], "ωB97M(2)": [-6.9, -2.7, 0.2], "CCSD(T)": [-7.0, -2.7, 0.2]}}}}, "simulated_growth": {"about": "Simulated every 25 °C. Growth is the metal's atoms a nm² in the last cycle, and counts from 0.15. It's unlimited, as in chemical vapour deposition, if it's over 30 or if a dose of the precursor by itself still deposits over a quarter as much after 200 to 1,900 s of it, on the shared steps, which lack any traps or routes that this cycle's add. That deposit may then still be changing, by tenfold or more. What one reactant deposits otherwise is named at about that share, and etching is a net loss of the metal. Such rates assume an endless supply of gas. Self-limited growth needn't be saturated, since the cycle may clear the residues that stop a reactant by itself. A window is where growth is self-limited, the metal's share of the deposit is within 9 at.% of the film's, the precursor doesn't go on depositing with its residues, and no foreign solid is named. One is named only if it's favoured at the end of every dose (in unlimited growth, of the precursor's), among the elements and the incomplete set of compounds, nearly all binary, that were calculated. The face also has to hold over one atom a nm² of each of its foreign elements, even if only in whole ligands, so a solid may be favoured within a window too. Of several, the one that gains most for each of its atoms is named, though another may be more stable. Where the cycles swing, and no solid passes that test in all of them, one that passes it in over half of them is named. All four functionals put every checked deposition from a halide, a carbonyl or RuO4 too far uphill, by about half of its enthalpy's mean size, so a lack of growth, or etching, may be false even where they agree.", "doubt": "MoOCl2 or SiO leaves as fast as its vapour pressure in the model allows at 550 to 650 °C in rev-vdW-DF2; 350 °C in r²SCAN+rVV10; 550 to 650 °C in optB88-vdW; 425 to 550 °C in RPBE. That rate is an upper bound, and the pressure can be several powers of ten off, so any etching, onset or end of growth there is unsure. Near or below the simulated amounts of O*, DFT's layers rebuild the face or react, so their saturation is unsure, and a real face may go on reacting.", "rev-vdW-DF2": {"outcomes": {"50 to 550 °C": "no growth of Mo5Si3, with solid SiO2 favoured", "575 to 650 °C": "self-limited growth, off the film's composition, with solid SiO2 favoured"}, "°C": [100, 150, 200, 250, 300, 350, 400], "Mo in a cycle": [0, 0.008, 0, 0, 0, 0, 0], "Si in a cycle": [0, 0.016, 0, 0, 0, 0, 0], "Mo from the precursor alone": [0, 0.0065, 0, 0, 0, 0, 0], "still_changing_in_the_last_cycle": "175 °C", "earlier_cycles_that_did_grow_where_the_last_doesn't,_if_ten_or_more": {"200 °C": 12}, "where_the_layer_swings_from_cycle_to_cycle_so_that_the_last_ones'_mean_is_given": "625 °C", "at_400_°C_where_the_cycles_give_no_growth": {"left_on_each_nm2": {"O*": 20, "Si*": 18}}}, "r²SCAN+rVV10": {"outcomes": {"50 to 650 °C": "no growth of Mo5Si3, with solid SiO2 favoured"}, "°C": [100, 150, 200, 250, 300, 350, 400], "Mo in a cycle": [0, 0.014, 0, 0, 0, 0, 0], "Si in a cycle": [0, 0, 0, 0, 0, 0], "Mo from the precursor alone": [0, 0.0062, 0.018, 0, 0, 0, 0], "still_changing_in_the_last_cycle": "150 to 175 °C", "earlier_cycles_that_did_grow_where_the_last_doesn't,_if_ten_or_more": {"200 °C": 10}, "at_400_°C_where_the_cycles_give_no_growth": {"left_on_each_nm2": {"O*": 20, "Si*": 18}}}, "optB88-vdW": {"outcomes": {"50 to 575 °C": "no growth of Mo5Si3, with solid SiO2 favoured", "600 to 650 °C": "self-limited growth, off the film's composition, with solid SiO2 favoured"}, "°C": [100, 150, 200, 250, 300, 350, 400], "Mo in a cycle": [0, 0, 0, 0, 0, 0, 0], "Si in a cycle": [0, 0.0078, 0, 0, 0, 0, 0], "Mo from the precursor alone": [0, 0, 0, 0, 0, 0, 0], "still_changing_in_the_last_cycle": "175 °C", "earlier_cycles_that_did_grow_where_the_last_doesn't,_if_ten_or_more": {"200 °C": 13}, "where_the_layer_swings_from_cycle_to_cycle_so_that_the_last_ones'_mean_is_given": "625 °C", "at_400_°C_where_the_cycles_give_no_growth": {"left_on_each_nm2": {"O*": 20, "Si*": 18}}}, "RPBE": {"outcomes": {"50 to 425 °C": "no growth of Mo5Si3, with solid SiO2 favoured", "450 to 475 °C": "self-limited growth, off the film's composition, with solid SiO2 favoured", "500 to 525 °C": "self-limited growth, off the film's composition", "550 to 650 °C": "self-limited growth, off the film's composition; a dose converts or removes nearly all of the main solid within reach, so the amounts may depend on that assumed depth"}, "°C": [100, 150, 200, 250, 300, 350, 400], "Mo in a cycle": [0, 0, 0, 0, 0, 0, 0.011], "Si in a cycle": [0, 0, 0, 0, 0, 0, 0.023], "Mo from the precursor alone": [0, 0, 0, 0, 0, 0, 0], "still_changing_in_the_last_cycle": "50 °C", "at_400_°C_where_the_cycles_give_no_growth": {"left_on_each_nm2": {"Si*": 18, "O*": 9.7}, "most_limiting_step": "SiO* → SiO(g), in the dose and purge of Si3H8. Its barrier on the bare face is 1.66 eV. Made ten times faster both ways, it raises the growth a few cycles later from 0.011 to 0.17, the most of 11 tried that pile up no residue. Over the last 20 of 200 more cycles the mean growth is 0.21 with that haste, and 0.011 without. The gas's vapour pressure may be what limits it."}}, "rev-vdW-DF2, if every adsorbate crowds every other": {"50 to 575 °C": "no growth of Mo5Si3, with solid SiO2 favoured", "600 to 650 °C": "self-limited growth, off the film's composition, with solid SiO2 favoured"}, "rev-vdW-DF2, if a metal atom can join or leave the film with one halogen, as at a kink": {"50 to 550 °C": "no growth of Mo5Si3, with solid SiO2 favoured", "575 to 650 °C": "self-limited growth, off the film's composition, with solid SiO2 favoured"}}, "one_simulated_cycle": {"about": "Cycle 5 of rev-vdW-DF2's simulation at 575 °C, on each nm². Only the largest amounts are given.", "doses": [{"dose": "MoO2Cl2", "gases_given_off_less_taken_up": {"MoO2Cl2(g)": -0.29, "SiCl2(g)": 0.18, "SiO(g)": 0.15, "MoOCl2(g)": 0.095, "MoOCl3(g)": 0.01}, "left_after_its_purge": {"O*": 20, "Si*": 17}, "change_in_solids": {"MoSi2(s)": 0.18}}, {"dose": "Si3H8", "gases_given_off_less_taken_up": {"H2(g)": 1.4, "Si3H8(g)": -0.34, "SiO(g)": 0.32}, "left_after_its_purge": {"O*": 20, "Si*": 18}, "change_in_solids": {}}]}, "simulated_window_up_to_400_°C": {"rev-vdW-DF2": "none", "r²SCAN+rVV10": "none", "optB88-vdW": "none", "RPBE": "none", "agreement": "No functional has one.", "rev-vdW-DF2, if every adsorbate crowds every other": "none", "rev-vdW-DF2, if a metal atom can join or leave the film with one halogen, as at a kink": "none"}}